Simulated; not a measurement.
{"formula": "Y2Pd21Si6", "space_group": "Fm-3m", "property": "Bader charges", "method": {"name": "r²SCAN, with Bader's analysis of the density", "program": "our DFT code", "known_error": "In our tests on over 100 crystals, our DFT code's and VASP's mean charges of an element differed by 0.01 e in the median, and by about 0.3 e at most, in perchlorates, where our DFT code's match a calculation with all the electrons."}, "notes": ["Sites are numbered by element in the order of the structure's list, and are given only where an element's atoms differ by 0.05 e or more.", "A Bader charge is not an oxidation state: in a salt it's usually smaller, and in an alloy it also counts how the atoms share the space.", "Our own script averages the atoms' charges, and gives any maximum of the density on a bond between two like atoms of a non-metal or metalloid to those atoms.", "Electrons between the atoms, as in an electride, count as an atom's unless the density has a maximum there."], "values": {"mean_charges_e": {"Y": 1.84, "Pd": -0.46, "Si": 0.99}, "charges_of_unlike_sites_e": {"Pd1": 0.01, "Pd2": -0.47, "Pd3": -0.49}, "mean_basin_volumes_Å3": {"Y": 14.6, "Pd": 17.3, "Si": 9.3}}, "structure": {"cell": {"a": 12.144}, "sites": [["Y", "8c", 0.25, 0.25, 0.25], ["Pd", "4a", 0, 0, 0], ["Pd", "32f", 0.3841, 0.3841, 0.3841], ["Pd", "48h", 0, 0.1724, 0.1724], ["Si", "24e", 0.2645, 0, 0]], "relaxed_in": "r²SCAN", "starting_structure": "a calculated one from the Alexandria database"}, "ground_state": {"method": "r²SCAN", "program": "our DFT code", "energy_above_hull_meV_per_atom": 1, "magnetic_order": "none"}, "run_times": {"this_property": ["Our DFT code, r²SCAN single point with Bader charges (29 atoms, 6×6×6 k-mesh): 45 s on 16 vCPUs (Intel Xeon)."]}}